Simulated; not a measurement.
{"formula": "C12H6N4", "space_group": "P-1", "property": "relaxed structure and formation energy", "method": {"name": "r²SCAN+rVV10", "program": "dft", "known_error": "On molecular and organic crystals with hydrogen in our tests, none with a Hubbard U, it put 14 formation energies 0.1 eV per atom below their measured enthalpies, and made volumes 5% too small, on average. Its competing phases and elements may have used any of our builds. Put on one zero, their energies agreed within 0.13 meV per atom in nine of ten, but about one magnetic run in fifty ended in another state."}, "notes": ["A learned potential took the relaxation's first steps, and DFT finished it. No distortion of lower symmetry was looked for, except any that an order of spins or orbitals brings, so the crystal may be unstable against one.", "The hull is built from a list of measured and predicted phases of these elements, in the same method. Most of those were relaxed by a learned potential and then loosely by DFT, which in a few left the potential's cell as it was.", "The formation energy leaves out zero-point energy, which matters with so much hydrogen.", "The cohesive energy is relative to free atoms, and not to free molecules.", "An organic compound can lie far above the hull and still keep, since its bonds change only over high barriers.", "A label such as C1 counts that element's sites, in the structure's order.", "The formation energy is relative to graphite, H₂ molecules and N₂ molecules.", "Our list of phases has no other structure of this formula, so none was compared.", "In a crystal of molecules, the gap in r²SCAN+rVV10 was typically 35 to 45% narrower than by G₀W₀ in our tests."], "structure": {"cell": {"a": 3.67, "b": 5.735, "c": 10.878, "alpha": 94.48, "beta": 95.38, "gamma": 94.54}, "sites": [["C", "2i", 0.0288, 0.3321, 0.2359], ["C", "2i", 0.0267, 0.9619, 0.9353], ["C", "2i", 0.0822, 0.268, 0.1143], ["C", "2i", 0.133, 0.8366, 0.6954], ["C", "2i", 0.2012, 0.7823, 0.5706], ["C", "2i", 0.2342, 0.0634, 0.7527], ["H", "2i", 0.111, 0.5074, 0.2788], ["H", "2i", 0.2091, 0.3919, 0.0578], ["H", "2i", 0.361, 0.1954, 0.7003], ["N", "2i", 0.1828, 0.1243, 0.8692], ["N", "2i", 0.2636, 0.7401, 0.4695]], "relaxed_in": "r²SCAN+rVV10", "before_relaxation": {"source": "a measured one from the Crystallography Open Database", "space_group": "P-1", "cell": {"a": 3.758, "b": 5.881, "c": 10.927, "alpha": 94.98, "beta": 94.58, "gamma": 94.8}, "sites": [["C", "2i", 0.0205, 0.327, 0.235], ["C", "2i", 0.0273, 0.9614, 0.9351], ["C", "2i", 0.0751, 0.2628, 0.1144], ["C", "2i", 0.1382, 0.8351, 0.6971], ["C", "2i", 0.2069, 0.781, 0.5701], ["C", "2i", 0.2372, 0.058, 0.7527], ["H", "2i", 0.0901, 0.4788, 0.2709], ["H", "2i", 0.1818, 0.3706, 0.0652], ["H", "2i", 0.346, 0.1684, 0.7054], ["N", "2i", 0.1835, 0.1197, 0.8695], ["N", "2i", 0.2652, 0.7397, 0.4691]]}}, "values": {"formation_energy_eV_per_atom": 0.148, "energy_above_hull_meV_per_atom": 293, "cohesive_energy_eV_per_atom": 5.57, "band_gap_eV": 2.87, "gap_is_direct": false, "least_direct_gap_eV": 2.88, "density_g_per_cm3": 1.51, "volume_Å3_per_atom": 10.29, "magnetic_order": "none", "dimensions_of_bonding": 0, "is_polar": false, "nearest_neighbours_Å": {"C–H": 1.08, "C–N": 1.16, "C–C": 1.38}, "neighbours": {"C1 and C3": "1 H at 1.08 Å and 2 C at 1.38 to 1.40 Å (C–C–C 118 to 119°)", "C2": "1 N at 1.35 Å and 2 C at 1.40 and 1.48 Å", "C4": "3 C (2 at 1.40 and 1 at 1.42 Å)", "C5": "1 N at 1.16 Å and 1 C at 1.42 Å (N–C–C 179°)", "C6": "1 H at 1.08 Å, 1 N at 1.32 Å and 1 C at 1.40 Å (N–C–C 123°)", "H1, H2 and H3": "1 C at 1.08 Å", "N1": "2 C at 1.32 and 1.35 Å (118° apart)", "N2": "1 C at 1.16 Å"}, "lowest_mixture_of_other_formulas": [{"formula": "C", "share_of_atoms": 0.477}, {"formula": "C3H6N6", "space_group": "P2_1/c", "share_of_atoms": 0.341, "formation_energy_eV_per_atom": -0.23}, {"formula": "NH3", "space_group": "P2_13", "share_of_atoms": 0.182, "formation_energy_eV_per_atom": -0.365, "structure_is_from": "the Materials Project"}], "energy_above_that_mixture_meV_per_atom": 293}, "measured": ["Measured at 150 K: a = 3.758 Å, b = 5.881 Å, c = 10.927 Å, α = 94.98°, β = 94.58° and γ = 94.80° (Peter et al., Crystal Growth and Design, 2017; COD 4518393). The relaxed volume is 5.2% smaller. In the measured cell, the relaxed fractional coordinates put every atom but H within 0.05 Å of its measured place, and every H within 0.19 Å. A measured place of H is often rough, above all where it was found with X-rays, which hardly see H and put it too near the atom that it is bonded to.", "Measured: volume 10.86 Å³/atom (150 K, diffraction)."], "notes_on_the_results": {"notes": ["Its volume ends 5% smaller than in the measured structure from which it began. The calculation leaves out thermal and zero-point expansion.", "The strongest bonds, judged by their lengths, form separate C₁₂H₆N₄ groups, and the shortest contact between those is H–N at 2.37 Å. Between atoms other than H it is C–N at 3.22 Å.", "No moments survive from a start with parallel spins.", "The band gap is indirect, from a point near k = (0.11, −0.38, 0.06) to the zone-boundary point k = (0, 0.5, 0). At their nearest, the two edges' k-points lie 0.25 Å⁻¹ apart. The least direct gap lies at the zone-boundary point k = (0, 0.5, 0). Here k is in the reciprocal axes of the conventional cell."]}, "run_times": {"relaxation_and_ground_state": ["The learned potential PET-MAD, first guess at the structure, which DFT may not use (22 atoms): 19 s on 4 vCPUs (AMD EPYC).", "r²SCAN+rVV10 single point (22 atoms, 36 k-points, spin-polarised): 8 s on 16 vCPUs (AMD EPYC).", "r²SCAN+rVV10 relaxation, 3 runs (22 atoms): from 7 s (40 k-points, 2 steps) to 15 s (36 k-points, 16 steps) on 16 vCPUs (AMD EPYC), summing to 34 s.", "r²SCAN+rVV10 single point with band energies, 3 runs (22 atoms, 40 k-points): from 6 s (bands at 15 k-points) to 14 s (bands at 177 k-points) on 16 vCPUs (AMD EPYC), summing to 27 s.", "Together these used 20 vCPU-minutes."]}}